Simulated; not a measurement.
{"formula": "C2H8CdCl2N4S2", "space_group": "Pmn2_1", "property": "relaxed structure and formation energy", "method": {"name": "r²SCAN+rVV10", "program": "dft", "known_error": "On molecular and organic crystals with hydrogen in our tests, none with a Hubbard U, it put 14 formation energies 0.1 eV per atom below their measured enthalpies, and made volumes 5% too small, on average. Its competing phases and elements may have used any of our builds. Put on one zero, their energies agreed within 0.13 meV per atom in nine of ten, but about one magnetic run in fifty ended in another state."}, "notes": ["The hull is built from a list of measured and predicted phases of these elements, in the same method. Most of those were relaxed by a learned potential and then loosely by DFT, which in a few left the potential's cell as it was.", "The formation energy leaves out zero-point energy, which matters with so much hydrogen, and in our tests those of compounds rich in N–H bonds lay 0.06 to 0.19 eV per atom below their measured enthalpies.", "The cohesive energy is relative to free atoms, and not to free molecules.", "An organic compound can lie far above the hull and still keep, since its bonds change only over high barriers.", "The groups are judged by their atoms' distances, and leave out bonds to metals.", "A label such as N1 counts that element's sites, in the structure's order.", "Our list of phases has no other structure of this formula, so none was compared.", "In a crystal of molecules, the gap in r²SCAN+rVV10 was typically 35 to 45% narrower than by G₀W₀ in our tests."], "values": {"formation_energy_eV_per_atom": -0.462, "energy_above_hull_meV_per_atom": 72, "cohesive_energy_eV_per_atom": 3.8, "band_gap_eV": 3.87, "gap_is_direct": false, "least_direct_gap_eV": 4.07, "density_g_per_cm3": 2.37, "volume_Å3_per_atom": 12.39, "magnetic_order": "none", "covalent_groups_of_non_metals_per_formula_unit": {"CH4N2S": 2}, "dimensions_of_bonding": 0, "is_polar": true, "nearest_neighbours_Å": {"N–H": 1.01, "C–N": 1.32, "C–S": 1.72, "H–Cl": 2.23, "Cd–S": 2.51}, "neighbours": {"Cd": "2 S at 2.51 Å and 3 Cl (1 at 2.55, 1 at 2.60 and 1 at 3.26 Å) [1 more Cl at 3.59 Å]", "C": "2 N at 1.32 and 1.33 Å (119° apart) and 1 S at 1.72 Å", "N1 and N2": "2 H at 1.01 Å (118 to 119° apart) and 1 C at 1.32 to 1.33 Å", "H1": "1 N at 1.01 Å, facing 1 Cl at 2.38 Å (N–H···Cl 163°)", "H2": "1 N at 1.01 Å, facing 1 Cl at 2.55 Å (N–H···Cl 158°)", "H3": "1 N at 1.01 Å, facing 1 Cl at 2.23 Å (N–H···Cl 173°)", "H4": "1 N at 1.01 Å, facing 1 Cl at 2.82 Å (N–H···Cl 142°)", "S": "1 C at 1.72 Å and 1 Cd at 2.51 Å (C–S–Cd 111°)", "Cl1": "2 H at 2.38 Å (bonded to other atoms) and 1 Cd at 2.60 Å", "Cl2": "2 H at 2.23 Å (bonded to other atoms) and 2 Cd at 2.55 and 3.26 Å (Cd–Cl–Cd 165°)"}, "shortest_distances_of_other_pairs_Å": {"Cd–C": 3.51, "Cd–N": 3.6}, "lowest_mixture_of_other_formulas": [{"formula": "NH4Cl", "space_group": "P-43m", "share_of_atoms": 0.632, "formation_energy_eV_per_atom": -0.706, "structure_is_from": "the Materials Project"}, {"formula": "N2", "space_group": "P4_2/mnm", "share_of_atoms": 0.105, "formation_energy_eV_per_atom": -0.047, "structure_is_from": "the Materials Project"}, {"formula": "CdS", "space_group": "P6_3mc", "share_of_atoms": 0.105, "formation_energy_eV_per_atom": -0.786, "structure_is_from": "the Materials Project"}, {"formula": "C", "share_of_atoms": 0.105}, {"formula": "S", "share_of_atoms": 0.053}], "energy_above_that_mixture_meV_per_atom": 72}, "measured": ["Measured at an unlisted temperature: a = 13.148 Å, b = 5.834 Å and c = 6.501 Å (Acta Crystallographica C, 1998; COD 2007646). The relaxed volume is 5.6% smaller. In the measured cell, the relaxed fractional coordinates put every atom but H within 0.11 Å of its measured place, and every H within 0.24 Å. A measured place of H is often rough, above all where it was found with X-rays, which hardly see H and put it too near the atom that it is bonded to.", "Measured: volume 13.00 Å³/atom (293 K, diffraction)."], "structure": {"cell": {"a": 13.219, "b": 5.758, "c": 6.183}, "sites": [["Cd", "2a", 0, 0.2391, -0.0136], ["C", "4b", 0.2382, 0.8385, 0.4241], ["N", "4b", 0.1412, 0.7806, 0.4353], ["N", "4b", 0.2374, 0.9387, 0.9324], ["H", "4b", 0.0879, 0.907, 0.4421], ["H", "4b", 0.1192, 0.6125, 0.4331], ["H", "4b", 0.1644, 0.8854, 0.922], ["H", "4b", 0.209, 0.1838, 0.4579], ["S", "4b", 0.1745, 0.3809, 0.8924], ["Cl", "2a", 0, 0.2654, 0.4057], ["Cl", "2a", 0, 0.8016, 0.9268]], "relaxed_in": "r²SCAN+rVV10", "before_relaxation": {"source": "a measured one from the Crystallography Open Database", "space_group": "Pmn2_1", "cell": {"a": 13.148, "b": 5.834, "c": 6.501}, "sites": [["Cd", "2a", 0, 0.236, 0], ["C", "4b", 0.2384, 0.8318, 0.4246], ["N", "4b", 0.1418, 0.769, 0.4349], ["N", "4b", 0.2398, 0.9476, 0.9353], ["H", "4b", 0.095, 0.871, 0.4484], ["H", "4b", 0.1258, 0.6263, 0.4283], ["H", "4b", 0.1775, 0.9029, 0.9289], ["H", "4b", 0.2122, 0.1514, 0.4488], ["S", "4b", 0.1722, 0.3803, 0.891], ["Cl", "2a", 0, 0.2577, 0.3921], ["Cl", "2a", 0, 0.8101, 0.9272]]}}, "notes_on_the_results": {"notes": ["DFT reaches this structure both by itself and after a learned potential has taken the relaxation's first steps. No distortion of lower symmetry was looked for, except any that an order of spins or orbitals brings, so the crystal may be unstable against one.", "Its volume ends 6% smaller than in the measured structure from which it began. The calculation leaves out thermal and zero-point expansion.", "Through its 2 S and 3 Cl, Cd shares corners with 2 Cd (Cd–Cl–Cd 165°) and 2 C. Through its 2 N and 1 S, C shares a corner with 1 Cd.", "The strongest bonds, judged by their lengths, form separate CdC₂N₄H₈S₂Cl₂ groups, and the shortest contact between those is H–H at 2.32 Å. Between atoms other than H it is C–N at 3.09 Å.", "The formation energy is relative to hcp Cd, graphite, N₂ molecules, H₂ molecules, orthorhombic S₈ and Cl₂ molecules.", "The relaxed crystal is itself among the listed phases, and the Materials Project or the COD lists a sample in its space group.", "No moments survive from a start with parallel spins.", "The band gap is indirect, from the zone-boundary point k = (0, 0.5, 0) to Γ. The least direct gap lies at Γ. Here k is in the reciprocal axes of the conventional cell."]}, "run_times": {"relaxation_and_ground_state": ["The learned potential PET-MAD, first guess at the structure, which DFT may not use (38 atoms): 19 s on 4 vCPUs (Intel Xeon).", "r²SCAN+rVV10 single point, 2 runs (38 atoms, spin-polarised): 53 s (18 k-points) and 79 s (24 k-points) on 4 vCPUs (Intel Xeon).", "r²SCAN+rVV10 relaxation, 4 runs (38 atoms): from 40 s (18 k-points, 10 steps) to 99 s (18 k-points, 8 steps) on 4 vCPUs, summing to 4.2 min.", "r²SCAN+rVV10 single point with band energies, 2 runs (38 atoms, 24 k-points): 19 s (bands at 8 k-points) and 1.7 min (bands at 48 k-points) on 4 vCPUs (Intel Xeon 6975P-C).", "Together these used 35 vCPU-minutes."]}}